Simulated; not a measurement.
{"property": "XPS core-level shifts at a defect", "host": "wurtzite AlN", "formula": "AlN", "space_group": "P6_3mc", "defect": "Ga on a site of Al next to a vacancy of N", "symbol": "Ga_Al–v_N(+3)", "charge": 3, "series": ["Core-level shifts of Ga in wurtzite AlN", "Core-level shifts of the host's atoms around a guest on a site of Al next to a vacancy of N in wurtzite AlN"], "method": "Every value is calculated by DFT, and not measured, in the plane-wave PAW program VASP 6.6.1. The cell has 160 sites, on a lattice from r²SCAN in our DFT code, with one mean-value k-point, a cutoff of 410 eV, a finer grid for the density than usual and the PAW files Al_GW, Ga_d_GW and N. The start is the lowest state of this charge in an earlier search of many sites, shapes and spins, in r²SCAN and HSE06. Its relaxation is in the meta-GGA r²SCAN, as a closed shell. That state's bonds, charges and core levels are used to choose at most three atoms, within 5.5 Å of the defect. On that structure, r²SCAN, the screened hybrid HSE06 and the GGA PBEsol give each one's binding energy as the difference of two total energies (ΔSCF), without and with a whole core hole. Its electron leaves the cell, the valence electrons relax, and the atoms and the other core electrons are held. The hole has no spin, and there is no spin–orbit coupling. Such an energy holds a constant of the PAW file, so only its shift is given, from a reference in the same supercell. Our own code aligns each cell with the perfect one by its far atoms' core levels, and takes out the potential of a charged defect's images, as Kumagai and Oba's point charges (Phys. Rev. B 89, 195205) in the crystal's calculated static permittivity. Bader charges are from critic2, with the smooth valence density summed in the whole density's basins, so they can differ from all-electron ones. The warm-ups start from neutral atoms' density, which in a charged cell draws a harmless warning from VASP's mixer (BRMIX).", "definitions": "A positive shift is to a higher binding energy. It's that between two peaks of one sample, with one Fermi level, in the limit of few defects. A defect that moves the Fermi level also moves all the peaks together, which isn't counted. A charged defect's own potential is counted, with no screening by free carriers or by a nearby defect of the other sign. The initial-state part is from the Kohn–Sham core level in the ground state, and the screening part is the rest, which is negative where the electrons screen the hole better than at the reference. The final state is the one that an SCF with a closed shell reached, and there are no satellites, widths or intensities. Few atoms lie beside a dilute defect, so a shift doesn't show that its peak could be seen. A small v is a vacancy.", "lab_check": "This method missed its lab check, whose mark was a mean miss of 25%. On 36 shifts of a host's atom with one or two known bonds changed, r²SCAN's mean miss was 0.63 eV, or 56% of the measured shifts' mean size (59% in HSE06 and 52% in PBEsol). Of the 34 that were measured at 0.3 eV or more, it gave 33 the right sign and 1 almost no shift, but it gave the smaller shift of Si–H in silicon the wrong sign. All are lines of O, C, Si, Ge or As, so no metal's line was checked, and none was measured at a lone defect in a bulk crystal. They are of the same bond at a surface, at an interface or in a film, where its strain, screening and charge differ. Our shift was too large in 13 of the 14 where our defect was charged (mostly O–H), and too small in 15 of the 22 where it was neutral. On 6 shifts between two forms of a guest, mostly in heavily doped or implanted samples, r²SCAN's mean miss was 2.55 eV (89%), with every sign right. Most of that miss is from two shifts in SiO₂ between forms of opposite charge, which it made about 2.5 times too large.", "known_error": "In our tests in r²SCAN, a cell about twice as large moved 35 shifts at 16 charged defects by a mean 0.02 eV (1.5% of their mean size) and at most 0.08, and 12 shifts at 6 neutral ones by a mean 0.04 eV (6%) and at most 0.15, at a deep defect in silicon. A cutoff of 600 eV with harder PAW files for the light elements moved 20 shifts by a mean 0.01 eV (0.7%). Like atoms' core levels in the perfect cells differ by up to 0.04 eV, and mostly by under 0.01, so a shift of under 0.1 eV means little. Searching 61 defects again, with three times the random moves, found a lower state at 7 of their 183 stable charges (4%).", "notes": ["In our tests on a few gas molecules, the frozen core of this PAW file for Al put two Al 2p shifts a mean 0.15 eV (12%) off all-electron ΔSCF's in PySCF."], "lines": [{"line": "Ga 2p", "atom": "Ga1", "which": "the defect's own Ga", "neighbours_in_r²SCAN": "3 N at 1.86 to 1.87 Å", "Bader_charge_in_r²SCAN_e": 1.47, "against": "the line of Ga_Al(0) in the same crystal", "shift_eV": {"r²SCAN": 2.3, "HSE06": 2.38, "PBEsol": 2.2}, "agreement_between_methods": "The three methods agree on the sign. They span 0.18 eV, or 8% of their mean size.", "parts_in_r²SCAN_eV": {"initial_state": 2.39, "screening": -0.09}, "alignment_and_images_included_in_r²SCAN_eV": 1.14, "reference_sites_in_r²SCAN": [{"neighbours": "4 N at 1.94 to 1.95 Å", "Bader_charge_e": 1.6}]}, {"line": "N 1s", "atom": "N2", "which": "the N whose bonds the defect changes most, or one of several such, which is on or near a site of its own, 1.9 Å from the nearest part of the defect", "neighbours_in_r²SCAN": "1 Ga at 1.86 Å and 3 Al at 1.89 to 1.93 Å", "Bader_charge_in_r²SCAN_e": -2.12, "against": "the line of N in the perfect crystal", "shift_eV": {"r²SCAN": 1.72, "HSE06": 1.75, "PBEsol": 1.69}, "agreement_between_methods": "The three methods agree on the sign. They span 0.06 eV, or 3% of their mean size.", "parts_in_r²SCAN_eV": {"initial_state": 1.97, "screening": -0.25}, "alignment_and_images_included_in_r²SCAN_eV": 1.12, "reference_sites_in_r²SCAN": [{"neighbours": "4 Al at 1.89 to 1.90 Å", "Bader_charge_e": -2.41}]}, {"line": "Al 2p", "atom": "Al7", "which": "the Al whose bonds the defect changes most, or one of several such, which is on or near a site of its own, 2.6 Å from the nearest part of the defect", "neighbours_in_r²SCAN": "4 N at 1.83 to 2.20 Å and 3 Al at 2.64 Å", "Bader_charge_in_r²SCAN_e": 2.39, "against": "the line of Al in the perfect crystal", "shift_eV": {"r²SCAN": 1.72, "HSE06": 1.76, "PBEsol": 1.67}, "agreement_between_methods": "The three methods agree on the sign. They span 0.09 eV, or 5% of their mean size.", "parts_in_r²SCAN_eV": {"initial_state": 1.71, "screening": 0.01}, "alignment_and_images_included_in_r²SCAN_eV": 1.1, "reference_sites_in_r²SCAN": [{"neighbours": "4 N at 1.89 to 1.90 Å", "Bader_charge_e": 2.41}]}], "structure_in_r²SCAN": {"shape": "One Ga lies 0.39 Å from a 4-fold site of Al, with 3 N at 1.86 to 1.87 Å. A 4-fold site of N is empty, 2.27 Å from the Ga. Of the host's other atoms, these have drawn together: Al–N from 3.08 to 2.20 Å.", "largest_force_eV_per_Å": 0.02, "triplet_above_the_closed_shell_at_this_structure_and_k_point_eV": 2.26, "nearest_and_most_shifted_atoms": {"columns": "atom, x, y and z (Å from the defect's middle), Bader charge (e), and initial-state shift (eV; Al 2p, Ga 2p and N 1s) from its own site in the perfect crystal, or for one of the defect's own atoms from its reference", "rows": ["Ga1 -0.934 0.543 0.355 +1.47 +2.39", "N2 -0.612 2.213 -0.391 -2.12 +1.97", "N3 -2.215 -0.578 -0.392 -2.12 +1.97", "N4 -0.613 0.353 2.190 -2.13 +2.06", "Al5 2.833 0.560 0.364 +2.34 +2.09", "Al6 0.933 -2.744 0.364 +2.34 +2.09", "Al7 0.931 -0.542 -2.977 +2.39 +1.71", "Al8 -3.778 0.356 0.232 +2.41 +1.17", "Al9 -2.207 3.103 0.234 +2.41 +1.16", "Al10 -0.614 2.189 2.772 +2.41 +1.13", "Al11 -2.201 -0.563 2.770 +2.41 +1.15", "N12 0.934 -2.333 2.133 -2.40 +1.77", "N13 2.483 0.353 2.133 -2.40 +1.76", "Al14 0.943 -0.548 2.749 +2.42 +1.44", "N15 2.510 0.371 -2.875 -2.41 +1.41", "N16 0.932 -2.366 -2.876 -2.41 +1.42", "N17 0.933 -0.542 -5.175 -2.45 +1.86"]}, "references": {"Ga_Al(0)": "One Ga lies on a 4-fold site of Al, with 4 N at 1.94 to 1.95 Å."}, "primitive_cell_Å": ["3.1071 0.0000 0.0000", "-1.5536 2.6908 0.0000", "0.0000 0.0000 4.9789"], "supercell_matrix": [[-4, 0, 0], [1, -2, 2], [2, 5, 0]], "nearest_image_Å": 12.4}, "run_times": ["r²SCAN relaxation in VASP, with core levels and a triplet's single point, 2 runs (159 to 160 atoms): 603 to 936 s each on 16 vCPUs (AMD EPYC).", "r²SCAN relaxation of the perfect cell in VASP, with core levels (160 atoms): 212 s on 16 vCPUs (AMD EPYC).", "r²SCAN single point in VASP, and its Bader charges in critic2, 3 runs (159 to 160 atoms): 374 to 478 s each on 16 vCPUs (AMD EPYC).", "r²SCAN single points without a core hole and with each, in VASP, from a semilocal warm-up, 4 runs (159 to 160 atoms): 349 to 576 s each on 16 vCPUs (AMD EPYC, Intel Xeon).", "HSE06 single point without a core hole, in VASP, from a semilocal warm-up, 3 runs (159 to 160 atoms): 404 to 705 s each on 16 vCPUs (AMD EPYC, Intel Xeon).", "HSE06 single point with a core hole, in VASP, from a semilocal warm-up, 6 runs (159 to 160 atoms): 332 to 717 s each on 16 vCPUs (AMD EPYC, Intel Xeon).", "PBEsol single points without a core hole and with each, in VASP, from a semilocal warm-up, 4 runs (159 to 160 atoms): 110 to 320 s each on 16 vCPUs (AMD EPYC).", "PBEsol single point without a core hole, in VASP, from a semilocal warm-up (160 atoms): 184 s on 16 vCPUs (AMD EPYC)."]}